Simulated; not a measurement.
{"formula": "Nb2Rh2Pd", "space_group": "C2/m", "property": "Bader charges", "method": {"name": "r²SCAN, with Bader's analysis of the density", "program": "our DFT code", "known_error": "In our tests on over 100 crystals, our DFT code's and VASP's mean charges of an element differed by 0.01 e in the median, and by about 0.3 e at most, in perchlorates, where our DFT code's match a calculation with all the electrons."}, "notes": ["A Bader charge is not an oxidation state: in a salt it's usually smaller, and in an alloy it also counts how the atoms share the space.", "Our own script averages the atoms' charges, and gives any maximum of the density on a bond between two like atoms of a non-metal or metalloid to those atoms.", "Electrons between the atoms, as in an electride, count as an atom's unless the density has a maximum there."], "values": {"mean_charges_e": {"Nb": 1.16, "Rh": -0.82, "Pd": -0.67}, "mean_basin_volumes_Å3": {"Nb": 13.5, "Rh": 17.1, "Pd": 16.5}}, "structure": {"cell": {"a": 8.615, "b": 4.013, "c": 6.2, "beta": 133.5}, "sites": [["Nb", "4i", 0.4253, 0, 0.6376], ["Rh", "4i", 0.201, 0, 0.7895], ["Pd", "2a", 0, 0, 0]], "relaxed_in": "r²SCAN", "starting_structure": "a calculated one from the Alexandria database"}, "ground_state": {"method": "r²SCAN", "program": "our DFT code", "energy_above_hull_meV_per_atom": 77, "magnetic_order": "none"}, "run_times": {"this_property": ["Our DFT code, r²SCAN single point with Bader charges (5 atoms, 1,152 k-points): 35 s on 4 vCPUs (Intel Xeon)."]}}